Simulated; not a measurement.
{"formula": "CaYMg2", "space_group": "Fm-3m", "property": "optical response and colour of a metal", "method": {"name": "r²SCAN", "program": "dft", "known_error": "In our tests on 21 metals, its reflectance near 633 nm missed the measured one by 4 percentage points in the median, but by 19 to 28 in copper, TiN and AuAl₂, and in an earlier test by 38 in VN."}, "notes": ["The spectrum is that of independent particles, without local fields or spin–orbit coupling. The free electrons' damping isn't calculated, but taken as 0.1 eV. The transitions between bands are smeared by 0.1 eV, and their lifetimes, which would smooth peaks and dips, are left out.", "A reflectance is a flat surface's at normal incidence, and the colour is that of its mirror reflection in daylight. They and ε are means over polarisations. The film is free-standing and has that mean ε, and the sunlight is AM1.5G. The sphere is far smaller than the wavelength, and a value for a range is a mean over photon energy. The dip is the lowest clear local minimum from 390 to 750 nm, and its place is only rough.", "The lowest plasmon is taken as the first energy at which ε₁ rises through zero with an ε₂ under 2, or under 5 if that zero is sharp. The strongest peak of energy loss can lie far higher. Over 8 eV ε₁ often grazes zero, so the plasmon can be many eV wide, and another zero could have counted. Its energy hasn't been tested against measurement."], "caution": "The crystal's structure or ground state is in some doubt; see the notes after the results.", "structure": {"cell": {"a": 7.765}, "sites": [["Ca", "4a", 0, 0, 0], ["Y", "4b", 0.5, 0.5, 0.5], ["Mg", "8c", 0.25, 0.25, 0.25]], "relaxed_in": "r²SCAN", "starting_structure": "a calculated one from the Alexandria database"}, "values": {"unscreened_plasma_energy_of_free_electrons_eV": 4.3, "lowest_plasmon_eV": 10.6, "interband_onset_eV": null, "reflectance_percent": {"450 nm": 52, "550 nm": 50, "633 nm": 50, "650 nm": 53}, "permittivity_at_633_nm": {"ε1": -3.3, "ε2": 9.8}, "dip_in_reflectance": {"wavelength_nm": 400, "reflectance_percent": 40}, "interband_ε2": {"0.5 eV": 46, "0.75 eV": 32, "1 eV": 21, "1.25 eV": 13, "1.5 eV": 15, "2 eV": 9.9, "3 eV": 6.5, "5 eV": 3.3}, "plasmonic_quality_−ε1/ε2_at_633_nm": 0.34, "colour_CIELAB": {"L*": 76, "a*": 0, "b*": -1, "C*": 1}, "sunlight_absorbed_by_an_opaque_piece_percent": 40, "daylight_through_a_10_nm_film_percent": 38, "absorption_of_a_small_sphere_in_water_um2_per_um3": {"400 to 700 nm": 29, "700 to 1350 nm": 8.1}, "mean_interband_ε2_from_800_to_2500_nm": 23}, "ground_state": {"method": "r²SCAN", "program": "dft", "energy_above_hull_meV_per_atom": 30, "magnetic_order": "none"}, "notes_on_the_results": {"notes": ["With the transitions between bands, the lowest plasmon lies at 10.60 eV, where the mean ε₁ rises through zero and ε₂, with the free electrons' part, is 0.15.", "Up to 8 eV, the mean ε₂ of the transitions between bands has a local peak of 9.9 at 3.4 eV. It is already over 1 at 0.3 eV, the lowest energy that is looked at, so no onset is given. A clear window, in which it stays under 1 just above the plasmon, is looked for only where the plasmon lies under 5 eV.", "Between 0.5 and 5 eV, a small sphere of it in water absorbs with its most prominent peak at 2.92 eV, where its cross-section for each volume is 47 μm² per μm³ and ε is −2.5 + 6.5i. By 5 eV that cross-section has risen further, to 123. The sphere's plasmon needs ε₁ near −3.5 and a small ε₂.", "The remaining notes are on the crystal's structure and ground state.", "Another structure of this formula, one from Alexandria in space group P4/mmm, lies 18 meV per atom below the crystal."]}, "run_times": {"this_property": ["r²SCAN single point with independent-particle optics (4 atoms, 8×8×8 k-mesh, 64 bands, k·p interpolation between the k-points): 20 s on 4 vCPUs (Intel Xeon)."]}}